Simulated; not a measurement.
{"formula": "Y8AsP3Te4", "space_group": "R-3m", "property": "orbital make-up of the electronic states", "method": {"name": "r²SCAN+rVV10, with Löwdin's projections of the states", "program": "our DFT code", "known_error": "In our tests on 61 crystals, our DFT code and VASP agreed within 0.05 eV on a centre and 1 point on a share nine times in ten, but another choice of orbitals often changes a share by 10 to 60% of itself, and typically moves a centre by 0.1 eV, or by 0.3 for an early metal's d and 0.7 for a metal's p."}, "notes": ["Our DFT code projects the states on free atoms' orbitals, made orthogonal by Löwdin's method, and our own script averages over energy, so counts and shares are approximate.", "A shell's centre is the mean energy of the middle 80% of its filled states, over all its element's atoms, and its marks are the means around their 10% and 90% points. Its count includes its share of the bonds, so a formally empty shell has one too.", "Energies are from the Fermi level, and states are counted down to −17 eV. A shell may have gaps between its marks, so its centre is a mean and needn't be a level. Weight in a distant band can pull a mark far out, and the centre too.", "Densities of states are of both spins, and are converged to about 5%, except beside narrow peaks and in dips. Those at the Fermi level are averaged over about 0.1 eV, so beside a steep edge they take in its tail.", "The rest of the states lies in shells that aren't named, such as most elements' outer s, or in no orbital, as between the atoms. Most metals' empty p shells aren't projected on, so their neighbours' counts and shares take in part of that weight.", "The d shell of Y is wide enough to take in part of the neighbours' states, so its weight in the filled states and at the Fermi level can be too high.", "These states are calculated without spin–orbit coupling, which would split Te 5p."], "structure": {"cell": {"a": 8.26, "c": 21.057}, "sites": [["Y", "6c", 0, 0, 0.2632], ["Y", "18h", 0.1639, 0.8361, 0.5955], ["As", "3a", 0, 0, 0], ["P", "9e", 0.5, 0, 0], ["Te", "3b", 0, 0, 0.5], ["Te", "9d", 0.5, 0, 0.5]], "relaxed_in": "r²SCAN+rVV10", "starting_structure": "a calculated one from the Alexandria database"}, "values": {"filled_shells": {"Y 4d": {"electrons_per_atom": 2.1, "centre_eV": null, "lower_mark_eV": null, "upper_mark_eV": -0.4}, "As 4s": {"electrons_per_atom": 1.5, "centre_eV": -11.38, "lower_mark_eV": -11.5, "upper_mark_eV": -10.9}, "As 4p": {"electrons_per_atom": 3.9, "centre_eV": -3.25, "lower_mark_eV": -4.7, "upper_mark_eV": -2.5}, "P 3p": {"electrons_per_atom": 4.0, "centre_eV": -3.38, "lower_mark_eV": -4.7, "upper_mark_eV": -2.6}, "Te 5s": {"electrons_per_atom": 1.6, "centre_eV": -12.35, "lower_mark_eV": -12.8, "upper_mark_eV": -11.7}, "Te 5p": {"electrons_per_atom": 4.6, "centre_eV": -3.95, "lower_mark_eV": -5.3, "upper_mark_eV": -2.6}}, "states_at_the_fermi_level_per_eV_per_atom": 0.39, "mean_states_per_eV_per_atom_in_ranges_from_the_fermi_level": {"−1.5 to 0 eV": 0.17, "−0.3 to 0 eV": 0.37, "0 to 0.3 eV": 0.33, "0 to 1.5 eV": 0.46}, "shares_at_the_fermi_level_percent": {"Y 4d": 84, "Te 5p": 6, "P 3p": 3, "As 4p": 1, "the rest": 6}, "states_at_the_fermi_level_per_eV_per_atom_of_its_element": {"Y 4d": 0.65, "As 4s": 0.004, "As 4p": 0.077, "P 3p": 0.065, "Te 5s": 0.005, "Te 5p": 0.091}}, "ground_state": {"method": "r²SCAN+rVV10", "program": "our DFT code", "energy_above_hull_meV_per_atom": 15, "magnetic_order": "none"}, "notes_on_the_results": {"notes": ["Part of Y 4d lies far down, among the s bands, which pull its lower mark down to −9.2 eV, and can pull its centre too, which comes out at −3.46 eV, so neither is given as a value.", "Within 1.5 eV of the Fermi level the density of states, per eV and atom and averaged over about 0.1 eV, is highest (0.65) at +1.45 eV. Within 1.5 eV of the Fermi level it is lowest (0.008) at −1.40 eV."]}, "run_times": {"this_property": ["Our DFT code, r²SCAN+rVV10 single point with density of states (16 atoms, 6×6×6 k-mesh, 10×10×10 k-mesh for the density of states): 45 s on 16 vCPUs (AMD EPYC)."]}}